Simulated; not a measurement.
{"formula": "C10H7Br3N2O", "space_group": "P-1", "property": "orbital make-up of the electronic states", "method": {"name": "r²SCAN+rVV10, with Löwdin's projections of the states", "program": "our DFT code", "known_error": "In our tests on 61 crystals, our DFT code and VASP agreed within 0.05 eV on a centre and 1 point on a share nine times in ten, but another choice of orbitals often changes a share by 10 to 60% of itself, and typically moves a centre by 0.1 eV, or by 0.3 for an early metal's d and 0.7 for a metal's p."}, "notes": ["Our DFT code projects the states on free atoms' orbitals, made orthogonal by Löwdin's method, and our own script averages over energy, so counts and shares are approximate.", "A shell's centre is the mean energy of the middle 80% of its filled states, over all its element's atoms, and its marks are the means around their 10% and 90% points. Its count includes its share of the bonds, so a formally empty shell has one too.", "Energies are from the valence-band top, and states are counted down to −12 eV. A shell may have gaps between its marks, so its centre is a mean and needn't be a level. Weight in a distant band can pull a mark far out, and the centre too.", "The shares of the highest filled and the lowest empty state are means over any states that are degenerate with them. Those within 0.3 eV can differ, since a flatter band nearby can outweigh that state.", "The rest of the states lies in shells that aren't named, such as most elements' outer s, or in no orbital, as between the atoms.", "These states are calculated without spin–orbit coupling, which would split Br 4p.", "The remaining notes are on the crystal's structure and ground state.", "In a crystal of molecules, the gap in r²SCAN+rVV10 was typically 35 to 45% narrower than by G₀W₀ in our tests."], "caution": "Some of these results are doubtful; see the notes after them.", "values": {"filled_shells": {"C 2p": {"electrons_per_atom": 2.7, "centre_eV": -5.12, "lower_mark_eV": -9.4, "upper_mark_eV": -1.2}, "H 1s": {"electrons_per_atom": 0.7, "centre_eV": -5.83, "lower_mark_eV": -10.1, "upper_mark_eV": -3.0}, "O 2p": {"electrons_per_atom": 4.5, "centre_eV": -2.71, "lower_mark_eV": -7.5, "upper_mark_eV": -0.4}, "N 2p": {"electrons_per_atom": 2.9, "centre_eV": -4.94, "lower_mark_eV": -9.5, "upper_mark_eV": -0.8}, "Br 4p": {"electrons_per_atom": 5.0, "centre_eV": -1.9, "lower_mark_eV": -4.9, "upper_mark_eV": -0.7}}, "shares_within_0.3_eV_of_the_valence_band_top_percent": {"C 2p": 39, "O 2p": 25, "Br 4p": 19, "N 2p": 14, "the rest": 1}, "shares_within_0.3_eV_of_the_conduction_band_bottom_percent": {"C 2p": 43, "N 2p": 32, "O 2p": 13, "Br 4p": 7, "H 1s": 1, "the rest": 4}, "shares_of_the_highest_filled_state_percent": {"C 2p": 45, "O 2p": 27, "N 2p": 15, "Br 4p": 11, "the rest": 1}, "shares_of_the_lowest_empty_state_percent": {"C 2p": 43, "N 2p": 32, "O 2p": 13, "Br 4p": 7, "the rest": 4}}, "structure": {"cell": {"a": 7.439, "b": 7.77, "c": 10.699, "alpha": 86.23, "beta": 88.37, "gamma": 65.81}, "sites": [["C", "2i", 0.0366, 0.1519, 0.3141], ["C", "2i", 0.1092, 0.9125, 0.7145], ["C", "2i", 0.1145, 0.0084, 0.8273], ["C", "2i", 0.1199, 0.7284, 0.5042], ["C", "2i", 0.1327, 0.6311, 0.395], ["C", "2i", 0.2059, 0.1223, 0.2281], ["C", "2i", 0.2709, 0.7894, 0.525], ["C", "2i", 0.2876, 0.597, 0.3132], ["C", "2i", 0.4293, 0.7568, 0.4426], ["C", "2i", 0.4343, 0.6606, 0.3383], ["H", "2i", 0.0199, 0.9497, 0.1177], ["H", "2i", 0.0189, 0.5822, 0.3785], ["H", "2i", 0.1556, 0.1261, 0.8057], ["H", "2i", 0.2621, -0.0101, 0.182], ["H", "2i", 0.2978, 0.5215, 0.2297], ["H", "2i", 0.3232, 0.1415, 0.275], ["H", "2i", 0.4601, 0.1916, 0.5385], ["O", "2i", 0.3878, 0.949, 0.6512], ["N", "2i", 0.034, 0.2392, 0.4163], ["N", "2i", 0.2587, 0.8871, 0.6317], ["Br", "2i", 0.1219, 0.3172, 0.0881], ["Br", "2i", 0.3287, 0.836, 0.9411], ["Br", "2i", 0.3548, 0.3902, 0.7768]], "relaxed_in": "r²SCAN+rVV10", "starting_structure": "a measured one from the Crystallography Open Database"}, "ground_state": {"method": "r²SCAN+rVV10", "program": "our DFT code", "energy_above_hull_meV_per_atom": 363, "magnetic_order": "none"}, "notes_on_the_results": {"notes": ["What a shell has below the lowest energy that is counted, as in the 2s bands of N, O and F, is left out, so its count can be short. That limit may run through a band here, so the marks and centres of H 1s may depend on it."]}, "run_times": {"this_property": ["Our DFT code, r²SCAN+rVV10 single point with density of states (46 atoms, 48 k-points, 384-point k-mesh for the density of states): 64 s on 16 vCPUs (AMD EPYC)."]}}